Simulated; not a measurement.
{"formula": "Mg4Te3Se", "space_group": "P-4m2", "property": "surface energy and band edges", "of": {"face": "(1 1 4)", "termination": "Mg4Te3Se, with Mg4Te3Se at 2.23 Å beneath it as cut"}, "method": {"name": "r²SCAN+rVV10 on a slab, with HSE06 for the band edges that are marked so", "program": "dft", "known_error": "In our tests on ten faces, ionisation energies were on average 0.4 eV off in HSE06 and 0.8 in r²SCAN, and up to 1.1 and 1.7 too low (MgO), and seven faces' affinities 0.3 and 0.4 eV off on average, and up to 0.9 and 1.2; the surface energy is untested."}, "notes": ["The cut breaks 5.3 Mg–Te (2.77 to 2.78 Å) and 1.8 Mg–Se (2.61 Å) bonds per nm², for the two new faces together.", "The slab is bare and stoichiometric. A learned potential (PET-OMat) chose its cut and starting positions, from which r²SCAN+rVV10 relaxed it, with its middle held. A reconstruction may have been missed.", "The remaining notes are on the crystal's structure and ground state.", "The gap in r²SCAN+rVV10 is typically 20 to 30% too narrow, by our tests.", "With spin–orbit coupling a gap in r²SCAN+rVV10 is usually too narrow, so it needn't be nearer the real one than the gap without."], "structure": {"cell": {"a": 4.476, "c": 12.533}, "sites": [["Mg", "2g", 0, 0.5, 0.1314], ["Mg", "2g", 0, 0.5, 0.6074], ["Te", "1a", 0, 0, 0], ["Te", "2f", 0.5, 0.5, 0.2623], ["Se", "1d", 0, 0, 0.5]], "relaxed_in": "r²SCAN+rVV10", "starting_structure": "a calculated one from the Materials Project", "slab": {"atoms": 64, "thickness_A": 17.8, "surface_cell": {"a": 6.33, "b": 17.81, "gamma": 90.0}}}, "values": {"surface_energy_J_per_m2": 0.49, "ionisation_energy_eV": 6.13, "electron_affinity_eV": 3.36, "ionisation_energy_hse06_eV": 6.36, "electron_affinity_hse06_eV": 3.3, "gap_at_face_eV": 2.76, "tensile_surface_stress_averaged_over_directions_N_per_m": 0.2, "outer_atoms_move_out_from_slab_middle_A": {"Mg": {"least": -0.6, "greatest": -0.44}, "Te": 0.23, "Se": -0.01}}, "ground_state": {"method": "r²SCAN+rVV10", "program": "dft", "energy_above_hull_meV_per_atom": 19, "magnetic_order": "none"}, "notes_on_the_results": {"notes": ["The values leave out spin–orbit coupling, which takes the crystal's gap from 2.76 to 2.51 eV, and can move both band edges."]}, "run_times": {"this_property": ["The learned potential PET-OMat, first guess at the structure, which DFT may not use (8 atoms): 14 s on 4 vCPUs (AMD EPYC).", "The learned potential PET-OMat, screening and relaxations of candidate slabs, 3 runs (at most 128 atoms): from 20 s (1 face) to 4.3 min (14 faces) on 16 vCPUs, summing to 5.0 min.", "r²SCAN+rVV10 single point, 9 runs (cell with vacuum): from 21 s (24 atoms, 10 k-points) to 64 s (64 atoms, 8 k-points) on 16 vCPUs (AMD EPYC), summing to 5.3 min.", "r²SCAN+rVV10 single point, 9 runs: from 16 s (16 atoms, 4 k-points, cell with vacuum) to 39 s (40 atoms, 2 k-points, cell with vacuum) on 4 vCPUs (AMD EPYC), summing to 3.3 min.", "r²SCAN+rVV10 relaxation in a fixed cell, 8 runs (cell with vacuum): from 16 s (16 atoms, 9 k-points, 6 steps) to 62 s (64 atoms, 3 k-points, 5 steps) on 16 vCPUs (AMD EPYC), summing to 4.6 min.", "r²SCAN+rVV10 single point with band energies, 4 runs (cell with vacuum): from 32 s (32 atoms, 16 k-points, bands at 13 k-points) to 3.4 min (64 atoms, 8 k-points, bands at 14 k-points) on 16 vCPUs (AMD EPYC), summing to 6.2 min.", "r²SCAN+rVV10 single point with band energies (8 atoms, 36 k-points, bands at 1 k-point): 10 s on 4 vCPUs (AMD EPYC).", "HSE06 single point (8 atoms, 36 k-points): 14 s on 16 vCPUs (AMD EPYC).", "HSE06 single point, 4 runs (cell with vacuum): from 1.8 min (24 atoms, 3 k-points) to 52 min (40 atoms, 2 k-points) on 16 vCPUs (AMD EPYC), summing to 58 min.", "Together these used 21 vCPU-hours.", "These runs were for 4 cuts of its faces together."]}}